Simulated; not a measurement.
{"formula": "Ti5Te4", "space_group": "I4/m", "property": "lattice thermal conductivity", "of": {"temperature_K": 600}, "method": {"name": "the phonons' Boltzmann equation with three-phonon, four-phonon and isotope scattering but none by electrons or spins, and wave-like tunnelling between branches, on forces from r²SCAN", "program": "The DFT code, phono3py 4.13 and FourPhonon 1.3, with our own scripts for the force constants", "known_error": "In our test on six metals, against the lattice's part in published calculations that have the electrons' scattering, three came within 15% and three were about 2 to 4 times too high, and four carbides and nitrides that we checked for their high values were 4 to 9 times too high."}, "notes": ["The conductivity is a mean over directions, for the perfect lattice as it is at 0 K, whether or not that survives to this temperature.", "The force constants were fitted to the forces in 66 randomly displaced supercells, without the long-range forces of Born charges, which need a gap.", "In r²SCAN the crystal has no gap, or one of under 0.1 eV. Heat that electrons carry, which is most of a good metal's, is left out, and so is their scattering of phonons. In our test, InAs, InSb and black phosphorus, whose calculated gaps are under 0.1 eV, came within 13% of their measured conductivities. Cu, TiC and θ-TaN came within 15% of the lattice's part in published calculations that have that scattering, but W was 4 times as high. Al was about 2 to 3.5 times as high as published even without it.", "The strongest bonds set the cubic forces' share, which says little of a loosely held atom.", "The carriers' medians are weighted by the heat that each mode carries, and that of the free path needn't be the product of the other two. These medians follow whichever modes still carry the heat, so more scattering can raise them.", "Branches are counted from the lowest at each wavevector.", "The phonons' mesh has 1,470 wavevectors, and a listed mode's share of the heat is that of all its equivalent wavevectors together. The modes nearest Γ also stand for the longer waves that the mesh misses, so their shares, and those of the lowest frequencies, depend on the mesh.", "Tunnelling between branches is in the conductivity, and is left out of the shares of the heat and of the medians. Tunnelling isn't calculated again for any figure in grains, with one isotope or without four-phonon scattering.", "The grains' walls are taken to scatter every phonon.", "The heat capacity and the diffusivity too are the vibrations' alone.", "The supercells' electrons are smeared by 0.2 eV, which weakens any anomaly that comes from the Fermi surface.", "Wavevectors q are in the reciprocal axes of the conventional cell.", "The values leave out spin–orbit coupling."], "caution": "Some of these results are doubtful; see the notes after them.", "values": {"conductivity_W_per_m_K": 1.4, "conductivity_by_axis_W_per_m_K": {"a": 1.4, "b": 1.4, "c": 1.6}, "isotopically_pure_conductivity_W_per_m_K": 1.5, "conductivity_in_100_nm_grains_W_per_m_K": 1.2, "lattice_thermal_diffusivity_mm2_per_s": 0.82, "isochoric_heat_capacity_MJ_per_m3_K": 1.76, "heat_carriers": {"median_free_path_nm": 14, "median_speed_km_per_s": 2.2, "median_lifetime_ps": 6.1, "percent_of_heat_capacity_that_carries_half_the_heat": 1.3}, "frequency_below_which_heat_is_carried_cm-1": {"50%": 42, "90%": 102}, "percent_of_heat_by_frequency_cm-1": {"0 to 20": 20, "20 to 40": 28, "40 to 60": 25, "60 to 80": 11, "80 to 100": 5, "100 to 120": 5, "120 to 140": 2, "over 140": 3}, "percent_of_heat_by_branch": {"1": 25, "2": 31, "3": 26, "4": 4, "5": 2, "6": 1, "7 to 27": 12}, "modes_that_carry_the_most_heat": [{"branch": 3, "at": "q = (1/7, 0, 0)", "equivalent_wavevectors": 4, "frequency_cm-1": 16, "speed_km_per_s": 3.5, "lifetime_ps": 66, "percent_of_heat": 5.6}, {"branch": 3, "at": "q = (1/7, 0, 1/15)", "equivalent_wavevectors": 8, "frequency_cm-1": 25, "speed_km_per_s": 3.5, "lifetime_ps": 14, "percent_of_heat": 2.5}, {"branch": 1, "at": "q = (1/7, 0, 0)", "equivalent_wavevectors": 4, "frequency_cm-1": 11, "speed_km_per_s": 2.4, "lifetime_ps": 57, "percent_of_heat": 2.3}, {"branch": 2, "at": "q = (1/7, 0, 0)", "equivalent_wavevectors": 4, "frequency_cm-1": 12, "speed_km_per_s": 2.9, "lifetime_ps": 37, "percent_of_heat": 2.2}, {"branch": 2, "at": "q = (1/7, 0, 1/15)", "equivalent_wavevectors": 8, "frequency_cm-1": 18, "speed_km_per_s": 2.5, "lifetime_ps": 18, "percent_of_heat": 1.6}, {"branch": 3, "at": "q = (1/7, 1/7, 1/15)", "equivalent_wavevectors": 8, "frequency_cm-1": 32, "speed_km_per_s": 3.5, "lifetime_ps": 9.8, "percent_of_heat": 1.4}, {"branch": 3, "at": "q = (1/7, 1/7, 0)", "equivalent_wavevectors": 4, "frequency_cm-1": 26, "speed_km_per_s": 3.7, "lifetime_ps": 16, "percent_of_heat": 1.4}, {"branch": 2, "at": "q = (1/7, 1/7, 1/15)", "equivalent_wavevectors": 8, "frequency_cm-1": 17, "speed_km_per_s": 2.4, "lifetime_ps": 17, "percent_of_heat": 1.2}], "heat_capacity_weighted_anharmonic_linewidth_percent_of_frequency": 5.0, "cubic_forces_at_classical_thermal_displacements_percent_of_harmonic": 27, "four_phonon_percent_of_heat_carrying_phonons_scattering": 10, "tunnelling_percent_of_conductivity": 12}, "structure": {"cell": {"a": 10.304, "c": 3.928}, "sites": [["Ti", "2a", 0, 0, 0], ["Ti", "8h", 0.3184, 0.3927, 0], ["Te", "8h", 0.0684, 0.2723, 0]], "relaxed_in": "r²SCAN", "starting_structure": "a measured one from the Crystallography Open Database"}, "ground_state": {"method": "r²SCAN", "program": "dft", "energy_above_hull_meV_per_atom": 0, "magnetic_order": "antiferromagnetic"}, "notes_on_the_results": {"notes": ["These force constants put the top of the spectrum at 262 cm⁻¹, where frozen waves give 276, so the fit is doubtful.", "The forces are those of its antiferromagnetic order at 0 K. Its spins then have less symmetry than the crystal, so the fit averages the force constants over their domains, and misses the harmonic forces by 4.5%. Heat that the spins carry is left out, and so is their scattering of phonons.", "The conductivity would be 10% higher without four-phonon scattering, and unchanged in the relaxation-time approximation.", "Our own correction for the longest sound waves, which phono3py's mesh samples poorly, gives 8% of the conductivity.", "At 600 K its phonons are strongly damped. Heat then also shifts their frequencies, which is left out, and can change the value by a third or more.", "The fitted force constants give no imaginary phonon.", "Its harmonic spectrum, by frozen waves, leaves it unsettled whether any mode is imaginary. The lowest came out at 9i cm⁻¹ at q = (1/2, 0, 1/2).", "The remaining notes are on the crystal's structure and ground state.", "Its volume ends 7% larger than in the measured structure from which it began, which is beyond the usual error.", "Only some starts reach its moments, and DFT often gives such a metal moments that the real one lacks, so this one's may not be real.", "In its magnetic order, a distortion strains the crystal by up to 1.6% and shifts atoms by up to 0.07 Å, which is averaged out in the structure that is given."]}, "run_times": {"this_property": ["Drawing of randomly displaced supercells: 2 s on 4 vCPUs (AMD EPYC).", "r²SCAN single point, 62 runs (spin-polarised): from 6.2 min (54 atoms, 16 k-points) to 2.0 h (90 atoms, 12 k-points) on 16 vCPUs, summing to 32 h.", "r²SCAN single point, 8 runs (90 atoms, spin-polarised): from 12 min (16 k-points) to 41 min (24 k-points) on 32 vCPUs (AMD EPYC), summing to 2.5 h.", "phono3py and FourPhonon, phonon Boltzmann transport with three-phonon scattering and randomly sampled four-phonon processes, after a fit of force constants to given forces (9 atoms, 1,470 three-phonon q-points): 4.5 min on 16 vCPUs (AMD EPYC).", "Together these used 588 vCPU-hours."]}}